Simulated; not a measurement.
{"formula": "La8CoNiRu2", "space_group": "P2/m", "property": "plasma frequency and Fermi velocity", "method": {"name": "r²SCAN", "program": "The DFT code and BoltzTraP2 26.3.1", "known_error": "In our tests on 28 metals, its plasma frequencies missed the measured ones by 13% in the median and were mostly too high, most of all in the magnets Fe and FeSn, at 1.7 and 2.6 times the measured."}, "notes": ["BoltzTraP2 interpolated the bands from 1161 irreducible k-points. The sums over the Fermi surface are at 300 K, without spin–orbit coupling. The plasma frequency is Drude's, unscreened. All electrons are taken to have one mean free path λ, which isn't calculated. Correlations that make electrons heavier are left out.", "The remaining notes are on the crystal's structure and ground state.", "r²SCAN puts the magnetic metals Cr, Fe and Co too low in energy beside many of their compounds, so one that has been made can seem unstable, most of all where that element is among its competing phases."], "structure": {"cell": {"a": 6.702, "b": 8.438, "c": 6.7, "beta": 92.33}, "sites": [["La", "2m", 0.2864, 0, 0.677], ["La", "2n", 0.2915, 0.5, 0.6729], ["La", "4o", 0.215, 0.2435, 0.1684], ["Co", "1a", 0, 0, 0], ["Ni", "1b", 0, 0.5, 0], ["Ru", "2l", 0.5, 0.2501, 0.5]], "relaxed_in": "r²SCAN", "starting_structure": "a calculated one from the Alexandria database"}, "values": {"plasma_frequency_eV": 2.46, "rms_fermi_velocity_1e5_m_per_s": 3.2, "resistivity_times_mean_free_path_1e-16_ohm_m2": 28.1, "lowest_plasma_frequency_eV": 2.19, "highest_plasma_frequency_eV": 2.76, "resistivity_times_mean_free_path_along_best_axis_1e-16_ohm_m2": 23.3, "resistivity_times_mean_free_path_along_worst_axis_1e-16_ohm_m2": 33.3}, "ground_state": {"method": "r²SCAN", "program": "dft", "energy_above_hull_meV_per_atom": 60, "magnetic_order": "none"}, "notes_on_the_results": {"notes": ["The plasma frequency is 2.76 eV along b, 2.39 at 15° from [10−1] and 2.19 at 15° from [101], with a root mean square of 2.46. On their own k-mesh, these sums have 0.71 states per eV and atom at the Fermi level.", "The resistivity times λ is 23.3 × 10⁻¹⁶ Ω m² along b, 29.4 at 3° from [10−1] and 33.3 at 3° from [101], with a harmonic mean of 28.1."]}, "run_times": {"this_property": ["r²SCAN single point with band energies, 7 runs (12 atoms, 120 k-points): from 25 s (bands at 168 k-points) to 76 s (bands at 1,161 k-points) on 16 vCPUs (AMD EPYC), summing to 5.0 min.", "BoltzTraP2, band interpolation and Boltzmann transport, 4 runs (12 atoms): from 4 s (7 bands, 65 irreducible k-points) to 10 s (8 bands, 1,161 irreducible k-points) on 4 vCPUs (AMD EPYC), summing to 23 s.", "Together these used 81 vCPU-minutes."]}}